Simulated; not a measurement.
{"fragment": "Mo(CH3NCH2)(N(CH3)2)", "formula": "MoC4H11N2", "face": "Mo(111)", "about": "Part of a network of reactions for the thermal atomic layer deposition of Mo on itself. The slab was cut from the crystal at rev-vdW-DF2's lattice (a = 3.149 Å), and is 9.7 Å thick, with its lowest 50% of atoms held. In rev-vdW-DF2 its surface energy is 8% above that of the lowest face that was tried, (110). In rev-vdW-DF2's tests of this slab with Cl, CO and an adatom, a finer k-mesh than the energies' moved an energy of adsorption by up to 0.03 eV (1.5%), a wider cell (where the site was the same) by 0.010 eV (0.6%), and more held layers by 0.06 eV (3.7%), where the percentages are of those energies' mean size.", "method": "Plane-wave PAW DFT. rev-vdW-DF2 made the structures and vibrations, from starts that learned potentials proposed, and r²SCAN+rVV10, optB88-vdW and RPBE are single points on those structures. optB88-vdW is close kin to rev-vdW-DF2, so their agreement shows little, and RPBE has no dispersion, so it binds large fragments too weakly. A star marks what is adsorbed. Each fragment is alone in its cell on a clean face, where a film that grows is crowded and rough. Energies are electronic, with no zero-point energy unless they say so. The slab is Mo84, with its lowest 42 atoms held, in a cell of 1.20 nm² by 27.5 Å, with a dipole correction. Its k-mesh is 2×2 shifted for structures and 3×3 shifted for energies, which are extrapolated from a Gaussian smearing of 0.2 eV. Each energy had a search for lower electronic states. rev-vdW-DF2's also tested for a magnet, and the other methods have spin only where it found one. Free molecules and solids were relaxed in rev-vdW-DF2 too, in cells and meshes of their own, and each method has one cutoff for them and the slab. Atoms count as bonded within 1.22 times the sum of their covalent radii plus 0.1 Å, and hollows of different stacking aren't told apart. Wavenumbers are with the slab held still, so by the reduced mass the stretch of a bond to one of its atoms is too low, by up to about half where that atom is much the lighter.", "search": "The learned potential PET-MAD relaxed 112 starts, which were made by docking it at random sites. It then tried 96 changes to the lowest. Another learned potential relaxed 144 more starts. DFT relaxed 5 of the proposed structures.", "known_errors": ["Against 9 binding energies of H, O and small molecules on Ru, Rh and Ir, derived from measurements, the mean absolute error was 0.33 eV (29% of the mean size) in rev-vdW-DF2, 0.49 (43%) in r²SCAN+rVV10, 0.33 (29%) in optB88-vdW and 0.29 (25%) in RPBE. In rev-vdW-DF2, all of them were too strong. RPBE's error is mostly that of NH₃ and two alkanes, which it binds too weakly or not at all. In rev-vdW-DF2, 7 differences between them of over 0.2 eV (0.61 on average) were 25% off, and 100% had the right sign. So rev-vdW-DF2 missed our pass mark (0.2 eV and 25%, with differences under 50% off and 85% right in sign). Trends between faces are barely tested. No measured case had a halogen, a precursor or a large ligand, or was on Mo or a compound.", "In all 26 whole reactions that were checked against tabulated enthalpies (of metal halides, carbonyls and RuO₄), all four methods put the way from the gaseous precursor to the film too far uphill, by a mean 1.6 to 1.9 eV a molecule (47% to 57% of the mean size). Their spread doesn't show this error, and how it's shared among the steps is unknown.", "A random 75 early fragments were searched again, about three times as hard and from another seed. In rev-vdW-DF2 that found a state over 0.1 eV lower (3% of a mean formation energy) in 6 of them, by at most 0.8 eV. The larger ones among them had had about 50 to 65 starts on PET-MAD, where later ones have 112."], "first_starts_that_became_something_else_on_PET-MAD": {"Mo(N(CH3)2)* + CH3NCH2*": 2, "Mo(CH3NCH2)* + N(CH3)2*": 1}, "formation_energy_eV": {"reaction": "Mo(solid) + 4 CH4(g) + 2 NH3(g) → Mo(CH3NCH2)(N(CH3)2)* + 5.5 H2(g)", "rev-vdW-DF2": 1.34, "r²SCAN+rVV10": 1.58, "optB88-vdW": 1.28, "RPBE": 3.56, "range": "2.28 eV, 118% of their mean size (0.30 eV without RPBE)", "signs": "agree"}, "in_rev-vdW-DF2": {"bonded": "Mo to 7 Mo; C to 1 Mo; H to 1 Mo; N to 1 Mo (×2)", "bonds_to_the_slab_Å": {"Mo1–Mo(s)": [2.51, 2.67, 2.72, 2.75, 3.05, 3.06, 3.08], "C2–Mo(s)": [2.43], "H3–Mo(s)": [2.05], "N5–Mo(s)": [2.15], "N14–Mo(s)": [2.17]}, "own_bonds_Å": {"Mo1–C2": 2.25, "C2–H3": 1.17, "Mo1–N5": 2.17, "C2–N5": 1.42, "N5–C6": 1.46, "Mo1–N14": 2.16, "C10–N14": 1.47, "N14–C15": 1.48}, "bader_charge_e": -0.79, "bader_charges_e": {"Mo1": 0.62, "C2": -0.05, "N5": -1.13, "C6": 0.33, "C10": 0.3, "N14": -1.11, "C15": 0.29}, "work_function_eV": {"clean": 4.27, "with_it": 3.58}, "d_band_centre_of_the_bonded_atoms_when_clean_eV": -0.17, "largest_move_of_a_slab_atom_Å": 0.17, "wavenumbers_cm-1": "66 98 102 110 125 147 155 184 201 211 232 238 248 266 292 357 390 407 483 500 597 893 895 959 1003 1061 1064 1086 1095 1115 1143 1182 1192 1369 1374 1394 1396 1412 1421 1428 1430 1438 1442 2127 2869 2875 2891 2903 2919 2926 2948 2972 2997 3005", "poses_and_their_eV_above_it_on_the_structures_mesh": [["Mo to 7 Mo; C to 1 Mo; H to 1 Mo; N to 1 Mo (×2)", 0.0], ["Mo to 7 Mo; C to 2 Mo; N to 1 Mo (×2)", 0.03], ["Mo to 7 Mo; C to 2 Mo; N to 2 Mo; N to 1 Mo", 0.08], ["Mo to 7 Mo; C to 2 Mo; N to 1 Mo (×2)", 0.16], ["Mo to 7 Mo; C to 1 Mo; H to 1 Mo; N to 1 Mo (×2)", 0.18]], "structure_Å": "Mo1 0.00 0.00 0.96; C2 1.36 1.62 1.74; H3 2.17 2.36 1.32; H4 0.94 2.16 2.61; N5 1.88 0.32 1.99; C6 2.29 -0.03 3.35; H7 3.21 0.52 3.62; H8 2.50 -1.11 3.40; H9 1.50 0.21 4.08; C10 -0.35 -2.48 2.90; H11 0.49 -2.87 2.30; H12 -1.02 -3.33 3.15; H13 0.05 -2.06 3.84; N14 -1.08 -1.44 2.15; C15 -2.14 -0.90 3.02; H16 -2.71 -0.12 2.49; H17 -1.70 -0.45 3.93; H18 -2.84 -1.69 3.33; Mo(s) -0.02 -0.04 -1.55; Mo(s) 0.82 -2.44 -0.69; Mo(s) 1.69 1.98 -0.63; Mo(s) -2.56 0.47 -0.69; Mo(s) -1.74 -1.96 0.14; Mo(s) 2.54 -0.55 0.15; Mo(s) -0.90 2.36 0.09"}, "run_times": ["a search for a fragment's poses with the learned potential PET-MAD (102 atoms): 945 s on 16 vCPUs (AMD EPYC).", "relaxations with a learned potential, and not DFT (102 atoms): 32 s on one shared H100.", "rev-vdW-DF2 relaxation of a slab, 6 runs (84 to 102 atoms): 71 to 467 s each on 16 vCPUs (AMD EPYC, Intel Xeon).", "rev-vdW-DF2 single point on a slab, with a search for lower electronic states, 4 runs (84 to 102 atoms): 73 to 595 s each on 16 vCPUs (AMD EPYC, Intel Xeon).", "r²SCAN+rVV10 single point on a slab, with a search for lower electronic states, 2 runs (84 to 102 atoms): 220 to 429 s each on 16 vCPUs (AMD EPYC).", "optB88-vdW single point on a slab, with a search for lower electronic states, 2 runs (84 to 102 atoms): 70 to 166 s each on 16 vCPUs (AMD EPYC, Intel Xeon).", "RPBE single point on a slab, with a search for lower electronic states, 2 runs (84 to 102 atoms): 80 to 88 s each on 16 vCPUs (AMD EPYC).", "rev-vdW-DF2 force constants of an adsorbate by finite differences in the DFT code, 3 runs (102 atoms): 762 to 979 s each on 16 vCPUs (AMD EPYC)."]}